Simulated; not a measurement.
{"formula": "Ta3Ag", "space_group": "Cmmm", "property": "optical response and colour of a metal", "method": {"name": "r²SCAN", "program": "dft", "known_error": "In our tests on 21 metals, its reflectance near 633 nm missed the measured one by 4 percentage points in the median, but by 19 to 28 in copper, TiN and AuAl₂, and in an earlier test by 38 in VN."}, "notes": ["The spectrum is that of independent particles, without local fields or spin–orbit coupling. The free electrons' damping isn't calculated, but taken as 0.1 eV. The transitions between bands are smeared by 0.1 eV, and their lifetimes, which would smooth peaks and dips, are left out.", "A reflectance is a flat surface's at normal incidence, and the colour is that of its mirror reflection in daylight. They and ε are means over polarisations. The film is free-standing and has that mean ε, and the sunlight is AM1.5G. The sphere is far smaller than the wavelength, and a value for a range is a mean over photon energy.", "r²SCAN puts the filled d bands of Ag too high, so any transitions from them begin too low, in a true metal by some tenths of an eV.", "The lowest plasmon is taken as the first energy at which ε₁ rises through zero with an ε₂ under 2, or under 5 if that zero is sharp. The strongest peak of energy loss can lie far higher. Over 8 eV ε₁ often grazes zero, so the plasmon can be many eV wide, and another zero could have counted. Its energy hasn't been tested against measurement."], "values": {"unscreened_plasma_energy_of_free_electrons_eV": 5.43, "least_unscreened_plasma_energy_over_polarisations_eV": 4.12, "polarisation_of_plasmon_and_onset": "along a", "lowest_plasmon_eV": 16.24, "interband_onset_eV": null, "reflectance_percent": {"450 nm": 50, "550 nm": 58, "633 nm": 67, "650 nm": 68}, "permittivity_at_633_nm": {"ε1": -12, "ε2": 20}, "interband_ε2": {"0.5 eV": 67, "0.75 eV": 54, "1 eV": 52, "1.25 eV": 38, "1.5 eV": 32, "2 eV": 18, "3 eV": 12, "5 eV": 12}, "plasmonic_quality_−ε1/ε2_at_633_nm": 0.58, "colour_CIELAB": {"L*": 82, "a*": 2, "b*": 9, "C*": 9}, "sunlight_absorbed_by_an_opaque_piece_percent": 35, "daylight_through_a_10_nm_film_percent": 25, "width_of_hyperbolic_range_eV": 0.0, "absorption_of_a_small_sphere_in_water_um2_per_um3": {"400 to 700 nm": 17, "700 to 1350 nm": 3.5}, "mean_interband_ε2_from_800_to_2500_nm": 47}, "structure": {"cell": {"a": 3.395, "b": 4.46, "c": 9.379}, "sites": [["Ta", "2a", 0, 0, 0], ["Ta", "4l", 0, 0.5, 0.2467], ["Ag", "2d", 0, 0, 0.5]], "relaxed_in": "r²SCAN", "starting_structure": "a calculated one from the Alexandria database"}, "ground_state": {"method": "r²SCAN", "program": "dft", "energy_above_hull_meV_per_atom": 125, "magnetic_order": "none"}, "notes_on_the_results": {"notes": ["The free electrons' plasma energy is 5.43 eV (6.1 along a, 5.8 along b and 4.1 along c). The plasmon is given for light polarised along a, where the crystal conducts best. That polarisation's ε₁ first rises through zero at 2.90 eV, but with an ε₂ of 11 that is too damped to count as a plasmon. The lowest zero that is sharp, or has little loss, is the plasmon at 16.24 eV.", "For light polarised along a, the ε₂ of the transitions between bands is already over 1 at 0.3 eV, the lowest energy that is looked at, so no onset is given. A clear window, in which it stays under 1 just above the plasmon, is looked for only where the plasmon lies under 5 eV.", "At 633 nm, depending on the polarisation, it reflects 68% along a, 68% along b and 65% along c, a contrast of 2 points by the unrounded values.", "The absorption of a small sphere of it in water has no strong, clear peak between 0.5 and 5 eV, but rises to 43 μm² per μm³ by 5 eV. The sphere's plasmon needs ε₁ near −3.5 and a small ε₂.", "From 4.34 eV to 5.71 eV, ε₁ is negative for one polarisation and positive for another, and that is the widest of several such stretches. But to count as hyperbolic it has to be larger in size than ε₂ in both, and no such range is 0.05 eV wide. Within that stretch it comes nearest at 5.45 eV, where ε is −3.6 + 13i along a, −2.9 + 13i along b and 2.7 + 9.9i along c."]}, "run_times": {"this_property": ["r²SCAN single point with independent-particle optics (4 atoms, 1,024 k-points, 67 bands, k·p interpolation between the k-points): 2.1 min on 4 vCPUs (Intel Xeon)."]}}